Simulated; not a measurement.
{"formula": "As2Se3", "space_group": "P-1", "property": "point defect", "of": {"defect": "Se on As's site", "site": ["As", "2i", 0.3925, 0.6878, 0.6667]}, "method": {"name": "HSE06 supercell at one k-point, with the atoms held where r²SCAN+rVV10 left them after a search in PBEsol, and corrected for its size", "program": "VASP 6.6.1, with our DFT code for the band gap and the permittivities, and pydefect 0.10.1 for the correction", "known_error": "This sort of defect wasn't checked systematically, but donors' levels deeper than 0.1 eV were 0.3 eV from measured ones on average, and anion vacancies' 0.5 eV; it binds localised holes less deeply than our study in r²SCAN, by up to 2 eV in the widest gaps."}, "notes": ["Charges from +1 to −1 were calculated, in a supercell of 60 atoms whose images lie 11.0 Å apart. There, at one mean-value k-point, away from Γ, VASP relaxed 14 defect structures with PBEsol, and then, with r²SCAN+rVV10, the best at each charge that the defect held. A relaxation stops, often at its first step in the second functional, once it is predicted to gain under 4 meV more in the first or 8 meV in the second, and that gain is counted. One that runs out of steps may have up to 50 meV left. The size correction (after Kumagai and Oba) uses a static permittivity of 7.2 to 10.2 by axis. Of three sites it is on the one that is lowest at a charge of +1, by 0.06 and 0.07 eV in PBEsol. Its other charges were started only there, and on another site its levels may differ. Of the four sites that As has, only three were calculated.", "Only the nearest neighbours are listed, so longer bonds may be left out.", "The remaining notes are on the crystal's structure and ground state.", "The gap in r²SCAN+rVV10 is typically 20 to 30% too narrow, by our tests."], "caution": "Some of these results are doubtful; see the notes after them.", "values": {"host_band_gap_eV": 1.9, "stable_charges": [1, 0, -1], "transition_levels": [{"charges": "+1/0", "above_valence_band_eV": 0.81, "below_conduction_band_eV": 1.09}, {"charges": "0/-1", "above_valence_band_eV": 0.92, "below_conduction_band_eV": 0.98}]}, "structure": {"cell": {"a": 6.063, "b": 9.103, "c": 10.547, "alpha": 102.12, "beta": 102.63, "gamma": 89.73}, "sites": [["As", "2i", 0.0573, 0.1292, 0.1643], ["As", "2i", 0.1786, 0.8173, 0.3373], ["As", "2i", 0.3925, 0.6878, 0.6667], ["As", "2i", 0.3942, 0.3701, 0.8275], ["Se", "2i", 0.0545, 0.2848, 0.8804], ["Se", "2i", 0.0854, 0.0779, 0.3829], ["Se", "2i", 0.2316, 0.3792, 0.2438], ["Se", "2i", 0.2604, 0.4275, 0.6104], ["Se", "2i", 0.3219, 0.7824, 0.8853], ["Se", "2i", 0.4955, 0.881, 0.2551]], "relaxed_in": "r²SCAN+rVV10", "starting_structure": "a guess, made by putting other elements into another crystal's structure, and relaxing or resizing it with learned potentials"}, "ground_state": {"method": "r²SCAN+rVV10", "program": "our DFT code", "energy_above_hull_meV_per_atom": 21, "magnetic_order": "none"}, "notes_on_the_results": {"notes": ["VASP then ran HSE06 on four of the defect's structures and on the perfect cell, with the atoms held. Those are the states that were stable in r²SCAN or might become so, and the hybrid hasn't tested any other charge. The valence-band top is the perfect cell's highest level, moved by r²SCAN's step from its k-point to the true top, and the gap of 1.9 eV is HSE06's by our DFT code.", "As the Fermi level rises through the gap, the defect's charge goes from +1 to 0, then −1. (+1/0) lies 0.81 eV above the valence-band top and 1.09 eV below the conduction-band bottom. (0/−1) lies 0.92 eV above the valence-band top and 0.98 eV below the conduction-band bottom.", "Counting from the valence-band top, the study from r²SCAN+rVV10's energies, in the same gap, has (+1/0) unsettled at 0.63 eV; (0/−1) at 0.87 eV. That study's energy at a charge of 0 isn't plain r²SCAN's, whose self-interaction tends to spread a carrier. The trapped hole's energy is taken from its orbital, as calculated in the same structure without that carrier.", "At a charge of +1, it has 3 Se at 2.40 to 2.45 Å, where As had 3 Se at 2.41 Å. At a charge of 0, with one unpaired electron and 83% of the atoms' spin on three Se, it has 3 Se at 2.37 to 2.58 Å, where As had 3 Se at 2.41 Å, and lies 0.6 Å off the site. At a charge of −1, it has 3 Se at 2.38 to 2.68 Å, where As had 3 Se at 2.41 Å, and lies 1.0 Å off the site, and one Se atom has moved 1.0 Å away from the defect's site.", "With self-interaction taken out, the study in r²SCAN traps a hole 0.87 eV from the valence-band top, at a charge of 0. Methods can differ by half an eV or more on such a carrier, even on one structure.", "At a charge of −1 at least one starting structure didn't settle, or rearranged the whole cell, and is left out.", "The charge 0 is stable by only 0.05 eV, which is within this method's error, so it may not be stable at all.", "The remaining notes are on the crystal's structure and ground state.", "The crystal lies 21 meV per atom above another structure of this formula, a measured one (COD 9011471) in space group P2_1/c."]}, "run_times": {"this_property": ["Our DFT code, r²SCAN single point (20 atoms, 24 k-points): 25 s on 4 vCPUs (AMD EPYC).", "Our DFT code, r²SCAN single point (20 atoms, 72 k-points): 20 s on 16 vCPUs (AMD EPYC).", "Our DFT code, r²SCAN single point with band energies, 3 runs (20 atoms, 24 k-points): from 15 s (bands at 15 k-points) to 26 s (bands at 84 k-points) on 16 vCPUs (AMD EPYC), summing to 61 s.", "Our DFT code, HSE06 single point with band energies (20 atoms, 30 k-points, bands at 4 k-points): 6.8 min on 32 vCPUs (Intel Xeon).", "Our DFT code, r²SCAN single point with band energies (20 atoms, 45 k-points, bands at 4 k-points): 17 s on 16 vCPUs (Intel Xeon).", "Our DFT code, r²SCAN DFPT Γ-point phonons, permittivity and Born charges with their ground state (20 atoms, 36 k-points, further k-points of its own for the field's response): 4.5 min on 16 vCPUs (Intel Xeon).", "pydefect, finite-size charge corrections, 21 runs: 2 to 4 s each on 4 vCPUs (AMD EPYC), summing to 54 s.", "Its runs, timed or not, include those on the perfect crystal, and the semilocal search for the defect's structures."]}}